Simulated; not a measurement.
{"formula": "V2O5", "space_group": "Pmmn", "property": "pair of antisites", "of": {"defect": "O and V on each other's sites", "ends_as": "another defect, in which an exchanged atom lies far from the site that it was given", "charge": 0}, "method": {"name": "r²SCAN+rVV10 supercell, relaxed in a fixed cell", "program": "dft", "known_error": "It wasn't checked against measurement; in seven tests a larger cell changed it by up to 0.34 eV, and may change it by more where the two atoms aren't neighbours or leave their sites."}, "notes": ["Those differ slightly, which adds to the error of any difference between the runs, and can by itself fail a check.", "Two nearby atoms of unlike elements, from among O and V, were exchanged in a supercell of 112 atoms that repeats every 11.0 Å, and all atoms were relaxed in the fixed cell.", "Only the neutral defect was calculated, though in a crystal with a gap a charged one may cost less.", "An element's sites are numbered in the order in which the structure lists them.", "The remaining notes are on the crystal's structure and ground state.", "A real form can lie above another if it is made at high pressure or temperature. DFT can also misrank two forms, as r²SCAN puts rutile above anatase, and hcp Co above bcc.", "In our tests on thirteen oxides of pentavalent V, the gap in r²SCAN was from 13% narrower than the measured one to 30% wider, and more often wider."], "caution": "Some of these results are doubtful; see the notes after them.", "structure": {"origin_choice": 2, "cell": {"a": 3.535, "b": 11.563, "c": 4.222}, "sites": [["V", "4e", 0.25, 0.1018, 0.1119], ["O", "2a", 0.25, 0.25, 0.0065], ["O", "4e", 0.25, 0.1032, 0.4852], ["O", "4e", 0.25, 0.5687, 0.9962]], "relaxed_in": "r²SCAN+rVV10", "starting_structure": "a measured one from the Crystallography Open Database"}, "values": {"energy_to_exchange_two_nearby_atoms_eV": 5.6}, "ground_state": {"method": "r²SCAN+rVV10", "program": "dft", "energy_above_hull_meV_per_atom": 13, "magnetic_order": "none"}, "notes_on_the_results": {"notes": ["The cheapest pair that stays exchanged is O3–V (4.08 Å), whose exchange takes 5.60 eV.", "The exchanged V ends 2.4 Å and the exchanged O ends 2.1 Å from the site that it was given, so the energy is that of what the swap turns into, and not of a plain pair of antisites. The distances that shorten by 0.4 Å or more, to under 3.6 Å, are 1 O–V from 3.87 to 1.81 Å, 1 O–V from 3.09 to 1.88 Å, 1 O–V from 4.08 to 1.94 Å, 4 O–V from 2.79 to 2.03 Å, 2 O–V from 4.72 to 2.17 Å, 1 O–V from 3.54 to 2.15 Å and 37 more, which may include new bonds. Besides, 6 O and 1 V move by 0.7 to 2.5 Å.", "The exchanged atoms' moments: V +1.4 μB, against +0.0 on its own site. Each is counted in a sphere whose size follows the atom's shortest bond, so part of a change can come from that. It has a moment of 2.00 μB. The crystal's gap in r²SCAN+rVV10 is 2.05 eV, and the swap leaves 4.0 electrons in it, about 0.5 eV above the valence band, and 2.0 electrons in it, about 1.3 eV above the valence band. Its empty levels lie down to about 0.1 eV under the conduction band, and further filled levels lie up to about 0.1 eV above the valence band.", "A learned potential (PET-OMat) finds the crystal itself ready to distort, which may be its own error, so DFT started from the undistorted crystal. Other minima weren't looked for, and one may be lower. Also relaxed: O1–V (4.15 Å), 4.07 eV higher; O3–V (4.22 Å), 5.12 eV higher. O2–V (1.58 Å), O1–V (1.77 Å), O3–V (1.87 Å), O3–V (2.03 Å), O2–V (2.65 Å), O3–V (4.18 Å), O1–V (3.95 Å) and O1–V (4.46 Å) don't count, since on relaxing one of the two atoms goes back to its own site, or to another site of its element, or a like atom takes the site that it left. The relaxation kept any symmetry that the pair has, which may be all that stops its atoms from going back.", "The remaining notes are on the crystal's structure and ground state.", "The crystal's relaxation began in space group Pmn2_1 with 14 atoms in the primitive cell, and ended within 0.03 Å of the higher symmetry of space group Pmmn.", "The crystal lies 13 meV per atom above another structure of this formula, one from our own calculations in space group P4/n."]}, "run_times": {"this_property": ["The learned potential PET-OMat, relaxations of a supercell with an antisite pair, 2 runs (112 atoms): 2.9 min (7 defect positions) and 3.0 min (4 defect positions) on 16 vCPUs (AMD EPYC).", "r²SCAN+rVV10 relaxation in a fixed cell, 23 runs (112 atoms, 4 k-points): from 45 s (7 steps) to 4.3 min (37 steps) on 16 vCPUs (AMD EPYC), summing to 55 min.", "r²SCAN+rVV10 single point, 17 runs (112 atoms, spin-polarised): from 30 s (4 k-points) to 4.8 min (16 k-points) on 16 vCPUs, summing to 16 min.", "r²SCAN+rVV10 single point, 2 runs (14 atoms): 7 s (32 k-points) and 13 s (128 k-points) on 4 vCPUs (AMD EPYC).", "r²SCAN+rVV10 single point, 4 runs (112 atoms, 4 k-points, spin-polarised): 2.7 to 4.0 min each on 16 vCPUs (AMD EPYC), summing to 12 min.", "r²SCAN+rVV10 single point (112 atoms, 4 k-points, spin-polarised): 11 min on 32 vCPUs (AMD EPYC).", "r²SCAN+rVV10 single point, with its SCF unconverged (112 atoms, 4 k-points, spin-polarised): 9.6 min on 16 vCPUs (AMD EPYC).", "Together these used 32 vCPU-hours.", "Its runs, timed or not, include those on the perfect crystal."]}}